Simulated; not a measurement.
{"formula": "IrPt2Zn8", "space_group": "Immm", "property": "plasma frequency and Fermi velocity", "method": {"name": "r²SCAN", "program": "The DFT code and BoltzTraP2 26.3.1", "known_error": "In our tests on 28 metals, its plasma frequencies missed the measured ones by 13% in the median and were mostly too high, most of all in the magnets Fe and FeSn, at 1.7 and 2.6 times the measured."}, "notes": ["BoltzTraP2 interpolated the bands from 1513 irreducible k-points. The sums over the Fermi surface are at 300 K, without spin–orbit coupling. The plasma frequency is Drude's, unscreened. All electrons are taken to have one mean free path λ, which isn't calculated. Correlations that make electrons heavier are left out."], "structure": {"cell": {"a": 4.107, "b": 6.792, "c": 11.371}, "sites": [["Ir", "2a", 0, 0, 0], ["Pt", "4i", 0, 0, 0.297], ["Zn", "4h", 0, 0.1983, 0.5], ["Zn", "4j", 0.5, 0, 0.1483], ["Zn", "8l", 0, 0.2905, 0.1447]], "relaxed_in": "r²SCAN", "starting_structure": "a calculated one from the Alexandria database"}, "values": {"plasma_frequency_eV": 5.39, "rms_fermi_velocity_1e5_m_per_s": 7.31, "resistivity_times_mean_free_path_1e-16_ohm_m2": 13.3, "lowest_plasma_frequency_eV": 3.69, "highest_plasma_frequency_eV": 6.45, "resistivity_times_mean_free_path_along_best_axis_1e-16_ohm_m2": 10.5, "resistivity_times_mean_free_path_along_worst_axis_1e-16_ohm_m2": 23.4}, "ground_state": {"method": "r²SCAN", "program": "dft", "energy_above_hull_meV_per_atom": 16, "magnetic_order": "none"}, "notes_on_the_results": {"notes": ["The plasma frequency is 6.45 eV along a, 5.66 along b and 3.69 along c, with a root mean square of 5.39. On their own k-mesh, these sums have 0.30 states per eV and atom at the Fermi level.", "The resistivity times λ is 10.5 × 10⁻¹⁶ Ω m² along a, 11.4 along b and 23.4 along c, with a harmonic mean of 13.3."]}, "run_times": {"this_property": ["r²SCAN single point with band energies, 7 runs (11 atoms, 300 k-points): from 8 s (bands at 93 k-points) to 24 s (bands at 1,513 k-points) on 16 vCPUs, summing to 1.7 min.", "BoltzTraP2, band interpolation and Boltzmann transport, 4 runs (11 atoms): from 8 s (5 bands, 93 irreducible k-points) to 20 s (6 bands, 1,513 irreducible k-points) on 4 vCPUs (Intel Xeon), summing to 51 s.", "Together these used 31 vCPU-minutes."]}}